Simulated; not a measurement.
{"formula": "RbCr3O5", "space_group": "C2/m", "property": "electric field gradients and quadrupole couplings", "method": {"name": "r²SCAN+U (U = 1 eV on Cr)", "program": "dft", "known_error": "In our tests on 74 crystals, none a known magnet or with a U, 83 quadrupole couplings lay typically 10% from the measured ones, but small ones can be far off, and in four salts with nearly degenerate d orbitals Fe's Mössbauer splittings were mostly 1.6 to 3 times too large."}, "notes": ["The gradients are for atoms at rest. Vzz is the tensor's principal value of largest size. A coupling is the size of eQVzz/h, for the isotope's tabulated quadrupole moment Q (Stone, IAEA, INDC(NDS)-0833, 2021). A site's number counts its element's sites in the structure's order.", "The gradients are those of the magnetic state, whose order, uneven filling of the orbitals or slight distortion can give a site a gradient or an asymmetry that the structure's symmetry forbids. Where it makes a site's atoms differ, the largest is given. An NQR line leaves out the hyperfine field of that order, which would split it.", "The remaining notes are on the crystal's structure and ground state.", "In our tests on oxides, the gap in r²SCAN with a U missed measured ones by 0.5 eV on average, and was about as often too wide as too narrow.", "r²SCAN+U can choose the wrong magnetic order, or give one to a crystal that really has none."], "caution": "The crystal's structure or ground state is in some doubt; see the notes after the results.", "values": {"sites": {"Rb": {"Vzz_1e21_V_per_m2": -8.48, "asymmetry": 0.19, "Vzz_axis": "at 90° to its shortest bond (to O)", "isotope": "87Rb", "quadrupole_coupling_size_MHz": 27.4, "highest_NQR_line_MHz": 13.8}, "Cr1": {"Vzz_1e21_V_per_m2": 4.51, "asymmetry": 0.38, "isotope": "53Cr", "quadrupole_coupling_size_MHz": 16.4, "highest_NQR_line_MHz": 8.38}, "Cr2": {"Vzz_1e21_V_per_m2": -1.57, "asymmetry": 0.72, "isotope": "53Cr", "quadrupole_coupling_size_MHz": 5.7, "highest_NQR_line_MHz": 3.08}, "Cr3": {"Vzz_1e21_V_per_m2": -2.76, "asymmetry": 0.55, "isotope": "53Cr", "quadrupole_coupling_size_MHz": 10.0, "highest_NQR_line_MHz": 5.25}, "Cr4": {"Vzz_1e21_V_per_m2": -4.28, "asymmetry": 0.23, "isotope": "53Cr", "quadrupole_coupling_size_MHz": 15.5, "highest_NQR_line_MHz": 7.84}, "O1": {"Vzz_1e21_V_per_m2": -3.18, "asymmetry": 0.04, "isotope": "17O", "quadrupole_coupling_size_MHz": 1.97, "highest_NQR_line_MHz": 0.591}, "O2": {"Vzz_1e21_V_per_m2": -2.77, "asymmetry": 0.35, "isotope": "17O", "quadrupole_coupling_size_MHz": 1.71, "highest_NQR_line_MHz": 0.502}, "O3": {"Vzz_1e21_V_per_m2": -3.17, "asymmetry": 0.58, "isotope": "17O", "quadrupole_coupling_size_MHz": 1.96, "highest_NQR_line_MHz": 0.557}, "O4": {"Vzz_1e21_V_per_m2": -3.1, "asymmetry": 0.26, "isotope": "17O", "quadrupole_coupling_size_MHz": 1.92, "highest_NQR_line_MHz": 0.567}, "O5": {"Vzz_1e21_V_per_m2": 2.48, "asymmetry": 0.64, "isotope": "17O", "quadrupole_coupling_size_MHz": 1.54, "highest_NQR_line_MHz": 0.431}}}, "structure": {"cell": {"a": 16.671, "b": 2.997, "c": 10.117, "beta": 123.45}, "sites": [["Rb", "4i", 0.2457, 0, 0.3273], ["Cr", "2a", 0, 0, 0], ["Cr", "2c", 0, 0, 0.5], ["Cr", "4i", 0.3376, 0, 0.1092], ["Cr", "4i", 0.4778, 0, 0.7259], ["O", "4i", 0.0708, 0, 0.8856], ["O", "4i", 0.0888, 0, 0.4185], ["O", "4i", 0.2352, 0, 0.8847], ["O", "4i", 0.4237, 0, 0.8523], ["O", "4i", 0.433, 0, 0.3479]], "relaxed_in": "r²SCAN+U (U = 1 eV on Cr)", "starting_structure": "a guess, made by putting other elements into another crystal's structure, and relaxing or resizing it with learned potentials"}, "ground_state": {"method": "r²SCAN+U", "program": "dft", "energy_above_hull_meV_per_atom": 0, "magnetic_order": "ferrimagnetic"}, "notes_on_the_results": {"notes": ["The remaining notes are on the crystal's structure and ground state.", "The lowest calculated mixture of competing phases rests on the fitted energy of Cr, with which that metal's compounds are usually off by 0.1 eV for each of its atoms, and seldom by over 0.3. Alloys and other metal-rich compounds of Cr are left out in r²SCAN+U, and one of them might lower the mixture."]}, "run_times": {"this_property": ["r²SCAN+U single point with electric field gradients (18 atoms, 216 k-points, spin-polarised): 40 s on 16 vCPUs (Intel Xeon)."]}}